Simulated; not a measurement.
{"formula": "Pd8Bi2Sb", "space_group": "C2/m", "property": "optical response and colour of a metal", "method": {"name": "r²SCAN", "program": "dft", "known_error": "In our tests on 21 metals, its reflectance near 633 nm missed the measured one by 4 percentage points in the median, but by 19 to 28 in copper, TiN and AuAl₂, and in an earlier test by 38 in VN."}, "notes": ["The spectrum is that of independent particles, without local fields or spin–orbit coupling. The free electrons' damping isn't calculated, but taken as 0.1 eV. The transitions between bands are smeared by 0.1 eV, and their lifetimes, which would smooth peaks and dips, are left out.", "A reflectance is a flat surface's at normal incidence, and the colour is that of its mirror reflection in daylight. They and ε are means over polarisations. The film is free-standing and has that mean ε, and the sunlight is AM1.5G. The sphere is far smaller than the wavelength, and a value for a range is a mean over photon energy.", "The lowest plasmon is taken as the first energy at which ε₁ rises through zero with an ε₂ under 2, or under 5 if that zero is sharp."], "structure": {"cell": {"a": 15.063, "b": 4.271, "c": 6.231, "beta": 106.16}, "sites": [["Pd", "4i", 0.0837, 0, 0.4409], ["Pd", "4i", 0.1676, 0, 0.9214], ["Pd", "4i", 0.3453, 0, 0.7952], ["Pd", "4i", 0.4697, 0, 0.2474], ["Bi", "4i", 0.3004, 0, 0.3356], ["Sb", "2a", 0, 0, 0]], "relaxed_in": "r²SCAN", "starting_structure": "a calculated one from the Alexandria database"}, "values": {"unscreened_plasma_energy_of_free_electrons_eV": 4.35, "least_unscreened_plasma_energy_over_polarisations_eV": 3.57, "polarisation_of_plasmon_and_onset": "in the direction in which the crystal conducts best", "lowest_plasmon_eV": null, "interband_onset_eV": null, "reflectance_percent": {"450 nm": 50, "550 nm": 58, "633 nm": 60, "650 nm": 61}, "permittivity_at_633_nm": {"ε1": -6.8, "ε2": 19}, "interband_ε2": {"0.5 eV": 67, "0.75 eV": 52, "1 eV": 43, "1.25 eV": 33, "1.5 eV": 26, "2 eV": 18, "3 eV": 11, "5 eV": 6.6}, "plasmonic_quality_−ε1/ε2_at_633_nm": 0.36, "colour_CIELAB": {"L*": 81, "a*": -1, "b*": 7, "C*": 7}, "sunlight_absorbed_by_an_opaque_piece_percent": 37, "daylight_through_a_10_nm_film_percent": 26, "width_of_hyperbolic_range_eV": 0.0, "absorption_of_a_small_sphere_in_water_um2_per_um3": {"400 to 700 nm": 19, "700 to 1350 nm": 4.6}, "mean_interband_ε2_from_800_to_2500_nm": 43}, "ground_state": {"method": "r²SCAN", "program": "dft", "energy_above_hull_meV_per_atom": 28, "magnetic_order": "none"}, "notes_on_the_results": {"notes": ["The free electrons' plasma energy is 4.35 eV (5.1 at 26° from c, 4.3 along b and 3.6 at 10° from a). The plasmon is given for light polarised in the direction in which the crystal conducts best. That polarisation's ε₁ first rises through zero at 7.10 eV, but with an ε₂ of 4.1 that is too damped to count as a plasmon. With such a loss a zero counts only if its width is under a fifth of its energy, and this one's width is more than that energy. That polarisation has no plasmon up to 24 eV.", "For light polarised in the direction in which the crystal conducts best, the ε₂ of the transitions between bands is already over 1 at 0.3 eV, the lowest energy that is looked at, so no onset is given.", "At 633 nm, depending on the polarisation, the reflectance runs from 58 to 63%, a contrast of 5 points.", "The absorption of a small sphere of it in water has no strong, clear peak between 0.5 and 5 eV, but rises to 71 μm² per μm³ by 5 eV. The sphere's plasmon needs ε₁ near −3.5 and a small ε₂.", "From 7.03 eV to 7.58 eV, ε₁ is negative for one polarisation and positive for another, and that is the widest of several such stretches. But to count as hyperbolic it has to be larger in size than ε₂ in both, and no such range is 0.05 eV wide. Within that stretch it comes nearest at 7.30 eV, where ε is −0.19 + 4.2i along b and 0.19 + 4.3i at 41° from c."]}, "run_times": {"this_property": ["r²SCAN single point with independent-particle optics (11 atoms, 336 k-points, 193 bands, k·p interpolation between the k-points): 86 s on 16 vCPUs (AMD EPYC)."]}}